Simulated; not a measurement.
{"formula": "RbK2UBr6", "space_group": "R3", "property": "electric field gradients and quadrupole couplings", "method": {"name": "r²SCAN+U (U = 1 eV on uranium)", "program": "dft", "known_error": "In our tests on 74 crystals, none a known magnet or with a U, 83 quadrupole couplings lay typically 10% from the measured ones, but small ones can be far off, and in four salts with nearly degenerate d orbitals Fe's Mössbauer splittings were mostly 1.6 to 3 times too large."}, "notes": ["The gradients are for atoms at rest. Vzz is the tensor's principal value of largest size. A coupling is the size of eQVzz/h, for the isotope's tabulated quadrupole moment Q (Stone, IAEA, INDC(NDS)-0833, 2021). A site's number counts its element's sites in the structure's order.", "Spin–orbit coupling is left out, which can move the gradients at and beside U. In our tests it moved some heavy elements' by next to nothing, and Bi's in Bi₂Se₃ by over half.", "The gradients are those of the magnetic state, whose order, uneven filling of the orbitals or slight distortion can give a site a gradient or an asymmetry that the structure's symmetry forbids. Where it makes a site's atoms differ, the largest is given. An NQR line leaves out the hyperfine field of that order, which would split it.", "The remaining notes are on the crystal's structure and ground state.", "The ground state's moments on uranium are the spins alone, without the orbital moments that spin–orbit coupling brings. The real moments on uranium, and their order, may be quite different, or they may vanish.", "In our tests on UO₂, CeO₂ and CeF₃, the gap in r²SCAN+U was about 1 to 3 eV too narrow (against the measured gaps in Chen and Kaltsoyannis, J. Phys. Chem. C 126, 11426, 2022; Lukens et al., Chemical Science, 2023; and Itoh et al., Journal of Luminescence, 2009).", "With spin–orbit coupling a gap in r²SCAN+U is usually too narrow, so it needn't be nearer the real one than the gap without.", "r²SCAN+U can choose the wrong magnetic order, or give one to a crystal that really has none."], "caution": "The crystal's structure or ground state is in some doubt; see the notes after the results.", "structure": {"cell": {"a": 8.198, "c": 21.389}, "sites": [["Rb", "3a", 0, 0, 0], ["K", "3a", 0, 0, 0.2036], ["K", "3a", 0, 0, 0.7158], ["U", "3a", 0, 0, 0.5115], ["Br", "9b", 0.0475, 0.3444, 0.1065], ["Br", "9b", 0.059, 0.6723, 0.2651]], "relaxed_in": "r²SCAN+U (U = 1 eV on uranium)", "starting_structure": "a calculated one from the Alexandria database"}, "values": {"sites": {"Rb": {"Vzz_1e21_V_per_m2": 1.15, "asymmetry": 0.0, "isotope": "87Rb", "quadrupole_coupling_size_MHz": 3.73, "highest_NQR_line_MHz": 1.86}, "K1": {"Vzz_1e21_V_per_m2": 0.8, "asymmetry": 0.0, "isotope": "39K", "quadrupole_coupling_size_MHz": 1.16, "highest_NQR_line_MHz": 0.582}, "K2": {"Vzz_1e21_V_per_m2": 0.193, "asymmetry": 0.0, "isotope": "39K", "quadrupole_coupling_size_MHz": 0.281, "highest_NQR_line_MHz": 0.141}, "U": {"Vzz_1e21_V_per_m2": null}, "Br1": {"Vzz_1e21_V_per_m2": 7.35, "asymmetry": 0.45, "Vzz_axis": "towards a neighbouring U", "isotope": "79Br", "quadrupole_coupling_size_MHz": 54.9, "highest_NQR_line_MHz": 28.3}, "Br2": {"Vzz_1e21_V_per_m2": 6.87, "asymmetry": 0.4, "Vzz_axis": "towards a neighbouring U", "isotope": "79Br", "quadrupole_coupling_size_MHz": 51.3, "highest_NQR_line_MHz": 26.3}}}, "ground_state": {"method": "r²SCAN+U", "program": "dft", "energy_above_hull_meV_per_atom": 35, "magnetic_order": "ferromagnetic", "kind_of_order_is_decided_in_this_method": false}, "notes_on_the_results": {"notes": ["In 10²¹ V/m², Vzz comes out as −0.21 (asymmetry 0.00) at U. That isn't given as a value, since the f shell may be partly filled, and this calculation can't be relied on for which of its orbitals are filled.", "By Löwdin's projections, Br1's p orbital along the axis of Vzz holds 1.80 electrons, and the two across it 1.90 each on average; Br2's p orbital along the axis of Vzz holds 1.79 electrons, and the two across it 1.90 each on average. These counts move charge from anions to cations, so they compare only between sites with like neighbours, and to about 0.03 electron. In our tests an imbalance of under 0.2 electron followed the gradient poorly.", "The remaining notes are on the crystal's structure and ground state.", "The magnetic order is undecided, since the lowest states are too close to rank with confidence. The spins lie 8.2 Å or more apart and hardly couple, so they would be paramagnetic at all but the lowest temperatures.", "The electrons with a U may settle in several states, and this is the lowest that a search found in this cell."]}, "run_times": {"this_property": ["r²SCAN+U single point with electric field gradients (10 atoms, 98 k-points, spin-polarised): 13 s on 16 vCPUs (AMD EPYC).", "r²SCAN+U single point (10 atoms, 98 k-points, spin-polarised): 28 s on 16 vCPUs (Intel Xeon).", "Together these used 11 vCPU-minutes."]}}